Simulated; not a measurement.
{"formula": "Zr2PdGa", "space_group": "Amm2", "property": "optical response and colour of a metal", "method": {"name": "r²SCAN", "program": "dft", "known_error": "In our tests on 21 metals, its reflectance near 633 nm missed the measured one by 4 percentage points in the median, but by 19 to 28 in copper, TiN and AuAl₂, and in an earlier test by 38 in VN."}, "notes": ["The spectrum is that of independent particles, without local fields or spin–orbit coupling. The free electrons' damping isn't calculated, but taken as 0.1 eV. The transitions between bands are smeared by 0.1 eV, and their lifetimes, which would smooth peaks and dips, are left out.", "A reflectance is a flat surface's at normal incidence, and the colour is that of its mirror reflection in daylight. They and ε are means over polarisations. The film is free-standing and has that mean ε, and the sunlight is AM1.5G. The sphere is far smaller than the wavelength, and a value for a range is a mean over photon energy.", "These are the figures of the magnetic order that is given, and can change much with that order. The plasma energy and colour can be far off if the moments are false.", "The lowest plasmon is taken as the first energy at which ε₁ rises through zero with an ε₂ under 2, or under 5 if that zero is sharp. The strongest peak of energy loss can lie far higher. Over 8 eV ε₁ often grazes zero, so the plasmon can be many eV wide, and another zero could have counted. Its energy hasn't been tested against measurement."], "caution": "The crystal's structure or ground state is in some doubt; see the notes after the results.", "values": {"unscreened_plasma_energy_of_free_electrons_eV": 3.62, "least_unscreened_plasma_energy_over_polarisations_eV": 2.88, "polarisation_of_plasmon_and_onset": "along b", "lowest_plasmon_eV": 14.61, "interband_onset_eV": null, "reflectance_percent": {"450 nm": 45, "550 nm": 52, "633 nm": 53, "650 nm": 53}, "permittivity_at_633_nm": {"ε1": 0.34, "ε2": 19}, "interband_ε2": {"0.5 eV": 41, "0.75 eV": 43, "1 eV": 45, "1.25 eV": 27, "1.5 eV": 22, "2 eV": 19, "3 eV": 13, "5 eV": 8.8}, "colour_CIELAB": {"L*": 77, "a*": 0, "b*": 6, "C*": 6}, "sunlight_absorbed_by_an_opaque_piece_percent": 44, "daylight_through_a_10_nm_film_percent": 26, "width_of_hyperbolic_range_eV": 0.0, "absorption_of_a_small_sphere_in_water_um2_per_um3": {"400 to 700 nm": 16, "700 to 1350 nm": 5.4}, "mean_interband_ε2_from_800_to_2500_nm": 35}, "structure": {"cell": {"a": 4.222, "b": 3.439, "c": 10.529}, "sites": [["Zr", "2a", 0, 0, 0], ["Zr", "2b", 0.5, 0, 0.3006], ["Pd", "2a", 0, 0, 0.7247], ["Ga", "2b", 0.5, 0, 0.5698]], "relaxed_in": "r²SCAN", "starting_structure": "a calculated one from the Alexandria database"}, "ground_state": {"method": "r²SCAN", "program": "dft", "energy_above_hull_meV_per_atom": 65, "magnetic_order": "ferromagnetic", "kind_of_order_is_decided_in_this_method": false}, "notes_on_the_results": {"notes": ["The free electrons' plasma energy is 3.62 eV (3.6 along a, 4.2 along b and 2.9 along c). The plasmon is given for light polarised along b, where the crystal conducts best. That polarisation's ε₁ first rises through zero at 1.87 eV, but with an ε₂ of 18 that is too damped to count as a plasmon. The lowest zero that is sharp, or has little loss, is the plasmon at 14.61 eV.", "Up to 8 eV, the mean ε₂ of the transitions between bands has a local peak of 49 at 0.9 eV. For light polarised along b, the ε₂ of the transitions between bands is already over 1 at 0.3 eV, the lowest energy that is looked at, so no onset is given. A clear window, in which it stays under 1 just above the plasmon, is looked for only where the plasmon lies under 5 eV.", "At 633 nm, by axis, ε is 1.0 + 17i along a, 1.2 + 18i along b and −1.2 + 23i along c. Depending on the polarisation, it reflects 50% along a, 51% along b and 57% along c, a contrast of 6 points by the unrounded values.", "The absorption of a small sphere of it in water has no strong, clear peak between 0.5 and 5 eV, but rises to 59 μm² per μm³ by 5 eV. The sphere's plasmon needs ε₁ near −3.5 and a small ε₂.", "From 1.90 eV to 3.49 eV, ε₁ is negative for one polarisation and positive for another, and that is the widest of several such stretches. But to count as hyperbolic it has to be larger in size than ε₂ in both, and no such range is 0.05 eV wide. Within that stretch it comes nearest at 3.08 eV, where ε is 3.3 + 15i along a, −2.5 + 12i along b and 2.9 + 11i along c.", "The remaining notes are on the crystal's structure and ground state.", "The magnetic order is undecided, since the lowest states are too close to rank with confidence. DFT often gives a metal weak moments that the real one lacks, so this one's may not be real."]}, "run_times": {"this_property": ["r²SCAN single point with independent-particle optics (4 atoms, 3,000 k-points, 1,500-point k-mesh for the optics, 68 bands, k·p interpolation between the k-points, spin-polarised): 90 s on 16 vCPUs (AMD EPYC)."]}}